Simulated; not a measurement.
{"formula": "Ni3CuZn4", "space_group": "I4/mmm", "property": "relaxed structure and formation energy", "method": {"name": "r²SCAN", "program": "dft", "known_error": "On alloys and other crystals with few anions or none in our tests, it missed measured formation enthalpies by 0.05 eV per atom and volumes by 1.5% on average. Its competing phases and elements may have used any of our builds. Put on one zero, their energies agreed within 0.13 meV per atom in nine of ten, but about one magnetic run in fifty ended in another state."}, "notes": ["A learned potential took the relaxation's first steps, and DFT finished it. No distortion of lower symmetry was looked for, except any that an order of spins or orbitals brings, so the crystal may be unstable against one.", "The hull is built from a list of measured and predicted phases of these elements, in the same method. Most of those were relaxed by a learned potential and then loosely by DFT, which in a few left the potential's cell as it was.", "In our tests the cohesive energies of 22 transition metals missed by 0.4 eV per atom on average, and a compound carries its elements' errors in proportion.", "The states at the Fermi level are averaged over about 0.1 eV.", "A label such as Ni1 counts that element's sites, in the structure's order.", "The formation energy is relative to ferromagnetic fcc Ni, fcc Cu and hcp Zn."], "caution": "Some of these results are doubtful; see the notes after them.", "values": {"formation_energy_eV_per_atom": -0.215, "energy_above_hull_meV_per_atom": 3, "cohesive_energy_eV_per_atom": 3.18, "band_gap_eV": 0.0, "states_at_fermi_level_per_eV_per_atom": 0.29, "unenhanced_sommerfeld_coefficient_mJ_per_K2_per_mol_of_atoms": 0.69, "density_g_per_cm3": 8.84, "volume_Å3_per_atom": 11.77, "magnetic_order": "none", "dimensions_of_bonding": 3, "is_polar": false, "nearest_neighbours_Å": {"Ni–Zn": 2.48, "Cu–Zn": 2.54}, "neighbours": {"Ni1": "8 Zn at 2.54 Å and 4 Cu at 2.65 Å [cuboctahedron]", "Ni2": "8 Zn (4 at 2.48 and 4 at 2.51 Å) and 4 Ni at 2.65 Å [cuboctahedron]", "Cu": "8 Zn at 2.54 Å and 4 Ni at 2.65 Å [cuboctahedron]", "Zn": "6 Ni (2 at 2.48, 2 at 2.51 and 2 at 2.54 Å), 2 Cu at 2.54 Å and 4 Zn at 2.65 Å [cuboctahedron]"}, "shortest_distances_of_other_pairs_Å": {"Cu–Cu": 3.74}, "lowest_mixture_of_other_formulas": [{"formula": "NiZn", "space_group": "P4/mmm", "share_of_atoms": 0.75, "formation_energy_eV_per_atom": -0.254, "structure_is_from": "the Materials Project"}, {"formula": "Cu5Zn8", "space_group": "I-43m", "share_of_atoms": 0.171, "formation_energy_eV_per_atom": -0.126, "structure_is_from": "the Materials Project"}, {"formula": "Cu3Zn", "space_group": "Pm-3m", "share_of_atoms": 0.079, "formation_energy_eV_per_atom": -0.076, "structure_is_by_analogy": true}], "energy_above_that_mixture_meV_per_atom": 3}, "structure": {"cell": {"a": 3.741, "c": 13.46}, "sites": [["Ni", "2a", 0, 0, 0], ["Ni", "4e", 0, 0, 0.2487], ["Cu", "2b", 0, 0, 0.5], ["Zn", "8g", 0, 0.5, 0.1275]], "relaxed_in": "r²SCAN", "before_relaxation": {"source": "a calculated one from the Alexandria database", "space_group": "I4/mmm", "cell": {"a": 4.201, "c": 11.185}, "sites": [["Ni", "2a", 0, 0, 0], ["Ni", "4e", 0, 0, 0.2488], ["Cu", "2b", 0, 0, 0.5], ["Zn", "8g", 0, 0.5, 0.1266]]}}, "notes_on_the_results": {"notes": ["The crystal's relaxation moved far from the starting structure.", "Another structure of this formula, one from Alexandria in space group I4/mmm too, with much the same sites, lies 15 meV per atom above the crystal.", "No lower state came from starting with parallel spins."]}, "run_times": {"relaxation_and_ground_state": ["The learned potential PET-OMat, first guess at the structure, which DFT may not use (8 atoms): 10 s on 4 vCPUs (AMD EPYC).", "r²SCAN single point, 5 runs (8 atoms): from 7 s (400 k-points, spin-polarised, light settings) to 14 s (1,125 k-points) on 4 vCPUs (AMD EPYC), summing to 54 s.", "r²SCAN relaxation, 2 runs (8 atoms, 400 k-points): 10 s (2 steps) and 42 s (14 steps) on 4 vCPUs (AMD EPYC).", "r²SCAN relaxation (8 atoms, 1,125 k-points, 5 steps): 7 s on 16 vCPUs (AMD EPYC).", "r²SCAN single point with band energies (8 atoms, 512 k-points, bands at 223 k-points): 19 s on 4 vCPUs (AMD EPYC).", "Together these used 11 vCPU-minutes."]}}